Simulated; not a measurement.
{"formula": "BaNbV2O8", "space_group": "P-3m1", "property": "relaxed structure and formation energy", "method": {"name": "r²SCAN+U (U = 1 eV on V)", "program": "dft", "known_error": "On oxides and halides with a U in our tests, it missed measured formation enthalpies by 0.03 eV per atom and volumes by 1% on average. Its competing phases and elements may have used any of our builds. Put on one zero, their energies agreed within 0.13 meV per atom in nine of ten, but about one magnetic run in fifty ended in another state."}, "notes": ["A learned potential took the relaxation's first steps, and DFT finished it. No distortion of lower symmetry was looked for, except any that an order of spins or orbitals brings, so the crystal may be unstable against one.", "The hull is built from a list of measured and predicted phases of these elements, in the same method. Most of those were relaxed by a learned potential and then loosely by DFT, which in a few left the potential's cell as it was.", "The energies of the metals with a U, and of O₂, F₂ and Cl₂, each have a shift that is fitted to measured formation enthalpies.", "The states at the Fermi level are averaged over about 0.1 eV.", "A label such as O1 counts that element's sites, in the structure's order.", "The formation energy is relative to bcc Ba, bcc Nb, V's fitted energy and O₂'s fitted energy.", "Our list of phases has no other structure of this formula, so none was compared.", "r²SCAN+U can choose the wrong magnetic order, or give one to a crystal that really has none."], "caution": "Some of these results are doubtful; see the notes after them.", "values": {"formation_energy_eV_per_atom": -2.79, "energy_above_hull_meV_per_atom": 64, "band_gap_eV": 0.0, "states_at_fermi_level_per_eV_per_atom": 0.15, "unenhanced_sommerfeld_coefficient_mJ_per_K2_per_mol_of_atoms": 0.36, "density_g_per_cm3": 3.93, "volume_Å3_per_atom": 16.2, "magnetic_order": "ferromagnetic", "kind_of_order_is_decided_in_this_method": false, "net_moment_μB_per_formula_unit": 1.0, "dimensions_of_bonding": 3, "is_polar": false, "nearest_neighbours_Å": {"V–O": 1.65, "Nb–O": 1.99, "Ba–O": 2.85}, "neighbours": {"Ba": "12 O (6 at 2.85 and 6 at 3.23 Å)", "Nb": "6 O at 1.99 Å [NbO₆ octahedron, angles 86 to 94°]", "V": "4 O (1 at 1.65 and 3 at 1.75 Å) [VO₄ tetrahedron]", "O1": "1 V at 1.65 Å and 3 Ba at 3.23 Å", "O2": "1 V at 1.75 Å, 1 Nb at 1.99 Å (V–O–Nb 161°) and 1 Ba at 2.85 Å"}, "shortest_distances_of_other_pairs_Å": {"Ba–Nb": 3.61, "Nb–V": 3.69, "Ba–V": 3.7}, "lowest_mixture_of_other_formulas": [{"formula": "BaNb2V2O11", "space_group": "R-3m", "share_of_atoms": 0.444, "formation_energy_eV_per_atom": -2.86, "structure_is_from": "the Materials Project"}, {"formula": "Ba2V3O9", "space_group": "Cc", "share_of_atoms": 0.389, "formation_energy_eV_per_atom": -2.856, "structure_is_by_analogy": true}, {"formula": "NbVO4", "space_group": "C2/m", "share_of_atoms": 0.167, "formation_energy_eV_per_atom": -2.834, "structure_is_from": "OQMD"}], "energy_above_that_mixture_meV_per_atom": 64}, "structure": {"cell": {"a": 5.579, "c": 7.213}, "sites": [["Ba", "1a", 0, 0, 0], ["Nb", "1b", 0, 0, 0.5], ["V", "2d", "1/3", "2/3", 0.2515], ["O", "2d", "1/3", "2/3", 0.0228], ["O", "6i", 0.1621, 0.8379, 0.3308]], "relaxed_in": "r²SCAN+U (U = 1 eV on V)", "before_relaxation": {"source": "a calculated one from the Alexandria database", "space_group": "P-3m1", "cell": {"a": 5.677, "c": 7.328}, "sites": [["Ba", "1a", 0, 0, 0], ["Nb", "1b", 0, 0, 0.5], ["V", "2d", "1/3", "2/3", 0.2529], ["O", "2d", "1/3", "2/3", 0.0233], ["O", "6i", 0.1617, 0.8383, 0.331]]}}, "notes_on_the_results": {"notes": ["Another state ties with parallel spins, which are shown by convention.", "Through its 12 O, Ba shares faces with 2 Nb, and edges with 6 Ba and 6 V. Through its 6 O, Nb shares faces with 2 Ba, and corners with 6 V. Through its 4 O, V shares edges with 3 Ba, and corners with 3 Nb.", "The Ba₂V₃O₉ in the mixture lies 5 meV per atom below a measured form, which is in space group P2_1 (COD 2002782).", "The magnetic order is undecided, since the lowest states are too close to rank with confidence.", "The Nb and V ions lie on a symmetry axis and, by a rough count from the net moment, may have their d level partly filled, and no run started from a Jahn–Teller distortion that alternates from ion to ion. So r²SCAN+U could have missed a gap that needs such a distortion, or an order of the orbitals or charges.", "Occupations of the d shells' natural orbitals, out of 1 for each spin, with U = 1 eV on V: V, majority 0.42 × 2, 0.36, 0.32 × 2 and minority 0.34, 0.31 × 2, 0.24 × 2.", "The electrons with a U may settle in several states, and this is the lowest that a search found in this cell.", "Its Fermi level lies about 0.6 eV above a gap of about 2.5 eV, with 1 electron between them for every 12 atoms.", "The crystal comes out as a metal with its U, which suits insulators: a U favours moments, and an order of charges or orbitals that would open a gap can be missed."]}, "run_times": {"relaxation_and_ground_state": ["The learned potential PET-OMat, first guess at the structure, which DFT may not use (12 atoms): 10 s on 4 vCPUs (AMD EPYC).", "r²SCAN+U single point, 8 runs (12 atoms): from 7 s (36 k-points, spin-polarised, light settings) to 22 s (144 k-points, spin-polarised, light settings) on 4 vCPUs (AMD EPYC), summing to 1.7 min.", "r²SCAN+U single point, 11 runs (spin-polarised): from 9 s (24 atoms, 72 k-points, light settings) to 21 s (24 atoms, 243 k-points) on 16 vCPUs (AMD EPYC), summing to 2.5 min.", "r²SCAN+U search for the lowest filling of the orbitals, 2 runs (12 atoms, 18 k-points, spin-polarised, light settings): 10 to 85 s each on 4 vCPUs (AMD EPYC).", "r²SCAN+U relaxation (12 atoms, 240 k-points, spin-polarised, 7 steps): 15 s on 16 vCPUs (AMD EPYC).", "r²SCAN+U single point with band energies, 2 runs (12 atoms, 486 k-points, spin-polarised): 13 s (bands at 3 k-points) and 22 s (bands at 131 k-points) on 16 vCPUs (AMD EPYC).", "Together these used 68 vCPU-minutes."]}}